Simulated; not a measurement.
{"formula": "HfPd8Zn2", "space_group": "C2/m", "property": "Bader charges", "method": {"name": "r²SCAN, with Bader's analysis of the density", "program": "our DFT code", "known_error": "In our tests on over 100 crystals, our DFT code's and VASP's mean charges of an element differed by 0.01 e in the median, and by about 0.3 e at most, in perchlorates, where our DFT code's match a calculation with all the electrons."}, "notes": ["Sites are numbered by element in the order of the structure's list, and are given only where an element's atoms differ by 0.05 e or more.", "A Bader charge is not an oxidation state: in a salt it's usually smaller, and in an alloy it also counts how the atoms share the space.", "Our own script averages the atoms' charges, and gives any maximum of the density on a bond between two like atoms of a non-metal or metalloid to those atoms.", "Electrons between the atoms, as in an electride, count as an atom's unless the density has a maximum there.", "The values leave out spin–orbit coupling."], "values": {"mean_charges_e": {"Hf": 1.88, "Pd": -0.36, "Zn": 0.51}, "charges_of_unlike_sites_e": {"Pd1": -0.34, "Pd2": -0.33, "Pd3": -0.42, "Pd4": -0.36}, "mean_basin_volumes_Å3": {"Hf": 12.2, "Pd": 16.3, "Zn": 11.5}}, "structure": {"cell": {"a": 13.881, "b": 4.025, "c": 6.221, "beta": 107.86}, "sites": [["Hf", "2a", 0, 0, 0], ["Pd", "4i", 0.0998, 0, 0.463], ["Pd", "4i", 0.1813, 0, 0.9241], ["Pd", "4i", 0.3568, 0, 0.801], ["Pd", "4i", 0.4566, 0, 0.2719], ["Zn", "4i", 0.2776, 0, 0.3521]], "relaxed_in": "r²SCAN", "starting_structure": "a calculated one from the Alexandria database"}, "ground_state": {"method": "r²SCAN", "program": "our DFT code", "energy_above_hull_meV_per_atom": 57, "magnetic_order": "none"}, "run_times": {"this_property": ["Our DFT code, r²SCAN single point with Bader charges (11 atoms, 576 k-points): 31 s on 16 vCPUs (Intel Xeon)."]}}